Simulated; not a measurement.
{"formula": "MgSb2Te4", "space_group": "C2/m", "property": "band gap", "method": {"name": "HSE06, without phonons or spin–orbit coupling, but for the values that name the coupling", "program": "dft", "known_error": "In our tests on 27 semiconductors to which it gave under 1 eV, HSE06 missed the measured gap by 0.2 eV on average."}, "notes": ["HSE06's band edges were sought on its k-mesh, at points where the ground state's bands lie at or near their edges, and where its own levels pointed to a narrower gap. So a place that symmetry doesn't fix is usually taken from those bands, and is only rough.", "The change that spin–orbit coupling makes to the gap is from HSE06 made self-consistent with it.", "In our tests on 16 gaps under 4 eV, HSE06 with the coupling was 0.2 eV narrower than measured on average, and it can be 1 eV narrower in an ionic crystal.", "Coordinates of k are in the reciprocal axes of the conventional cell."], "caution": "The crystal's structure or ground state is in some doubt; see the notes after the results.", "values": {"band_gap_eV": 0.92, "gap_type": "indirect", "valence_top_at": "near k = (0.01, 0, −0.37)", "conduction_bottom_at": "zone-boundary point k = (1, 0, 0)", "least_direct_gap_eV": 1.04, "least_direct_gap_at": "near k = (0.06, 0, −0.38)", "band_gap_with_spin_orbit_eV": 0.7, "least_direct_gap_with_spin_orbit_eV": 0.8}, "structure": {"cell": {"a": 15.668, "b": 4.266, "c": 7.464, "beta": 116.71}, "sites": [["Mg", "2a", 0, 0, 0], ["Sb", "4i", 0.2587, 0, 0.2743], ["Te", "4i", 0.1182, 0, 0.4542], ["Te", "4i", 0.3806, 0, 0.0387]], "relaxed_in": "r²SCAN+rVV10", "starting_structure": "a calculated one from the Alexandria database"}, "ground_state": {"method": "r²SCAN+rVV10", "program": "dft", "energy_above_hull_meV_per_atom": 52, "band_gap_eV": 0.76, "band_gap_with_spin_orbit_eV": 0.56, "magnetic_order": "none"}, "notes_on_the_results": {"notes": ["The remaining notes are on the crystal's structure and ground state.", "Another structure of this formula, one from Alexandria in space group R-3m, lies 38 meV per atom below the crystal."]}, "run_times": {"this_property": ["HSE06 single point with band energies, 2 runs (7 atoms): 11 s (16 k-points, bands at 2 k-points) and 22 s (80 k-points, bands at 8 k-points) on 16 vCPUs (AMD EPYC).", "HSE06+SOC single point with band energies (7 atoms, 16 k-points, bands at 2 k-points): 36 s on 16 vCPUs (AMD EPYC).", "Together these used 18 vCPU-minutes."]}}